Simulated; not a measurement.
{"formula": "Ag2SO4", "space_group": "Fddd", "property": "relaxed structure and ground state", "method": {"name": "SCAN", "program": "VASP 6.6.1", "in_general": "The crystal is relaxed with density functional theory in VASP, a plane-wave PAW code, using SCAN, a meta-GGA functional, with spin. DFT starts from a learned potential's guess (PET-MAD or PET-OMat) where that lies near the starting structure, and from the starting structure too where the guess goes far. A few collinear magnetic orders are tried wherever a moment survives, and the relaxation keeps the starting symmetry unless such an order lowers it. All this is at 0 K, for perfectly ordered crystals, without zero-point energy, spin–orbit coupling, a Hubbard U or long-range dispersion forces. VASP gives the energies, forces and stresses, and our own optimiser moves the atoms and the cell, with the stress corrected for the finite cutoff."}, "structure": {"origin_choice": 2, "cell": {"a": 5.521, "b": 11.01, "c": 12.481}, "sites": [["Ag", "16f", 0.125, 0.4259, 0.125], ["S", "8a", 0.125, 0.125, 0.125], ["O", "32h", 0.0277, 0.2962, 0.4438]], "relaxed_in": "SCAN", "starting_structure": "a measured one from the Crystallography Open Database", "before_relaxation": {"space_group": "Fddd", "origin_choice": 2, "cell": {"a": 5.796, "b": 10.224, "c": 12.667}, "sites": [["Ag", "16f", 0.125, 0.4437, 0.125], ["S", "8a", 0.125, 0.125, 0.125], ["O", "32h", 0.0192, 0.2888, 0.4429]]}}, "values": {"volume_Å3_per_atom": 13.55, "density_g_per_cm3": 5.46, "formation_energy_eV_per_atom": -0.993, "band_gap_eV": 1.59, "least_direct_gap_eV": 1.85, "magnetic_order": "none"}, "measured": ["Measured at an unlisted temperature: a = 5.796 Å, b = 10.224 Å and c = 12.667 Å (Brese et al., Journal of Solid State Chemistry, 1990; COD 1509700). The relaxed volume is 1.1% larger. In the measured cell, the relaxed fractional coordinates put every atom within 0.19 Å of its measured place."], "notes_on_the_results": {"notes": ["Relaxed Ag₂SO₄: space group Fddd, 14 atoms in the primitive cell, 13.55 Å³ per atom, 5.46 g/cm³", "Neighbours: Ag has 6 O (2 at 2.34, 2 at 2.48 and 2 at 2.72 Å) and 2 Ag at 2.98 Å. S has 4 O at 1.48 Å. O has 1 S at 1.48 Å and 3 Ag (1 at 2.34, 1 at 2.48 and 1 at 2.72 Å).", "Formation energy: −0.993 eV per atom, from fcc Ag (space group Fm-3m), orthorhombic S₈ (space group Fddd) and O₂ molecules.", "Magnetism: no moments survive from a start with parallel spins.", "Band gap (SCAN): 1.59 eV, indirect, from a point near k = (0, 0, 0.85) to Γ. The least direct gap is 1.85 eV, at Γ. Here k is in the reciprocal axes of the conventional cell."]}, "run_times": {"this_calculation": ["VASP, SCAN single point, 2 runs (14 atoms): 4.7 min (32 k-points, spin-polarised, light settings) and 7.1 min (108 k-points) on 4 vCPUs (AMD EPYC).", "The learned potential PET-OMat, finite-difference Hessian to precondition DFT's relaxation, 2 runs (14 atoms): 11 to 13 s each on 4 vCPUs.", "VASP, SCAN relaxation, 2 runs (14 atoms, 32 k-points): 3.9 min (3 steps) and 7.0 min (11 steps) on 16 vCPUs (AMD EPYC).", "VASP, SCAN single point with band energies (14 atoms, 48 k-points, bands at 94 k-points): 8.8 min on 16 vCPUs (AMD EPYC).", "Together these used 6.1 vCPU-hours."]}}